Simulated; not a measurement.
{"property": "hyperfine couplings of a paramagnetic defect, as ESR and ENDOR would see them", "host": "monoclinic HfO₂", "formula": "HfO2", "defect": "In on a site of Hf next to Y on a site of Hf", "symbol": "In_Hf–Y_Hf", "charge": -1, "spin_S": "1/2", "method": "Every coupling is calculated by DFT, and not measured, in the plane-wave PAW program VASP 6.6.1 (a patched build), with the tensors as in Szász, Hornos, Marsman and Gali (Phys. Rev. B 88, 075202). Each is under its method's name: the screened hybrid HSE06; DD-PBE0, an unscreened hybrid with a share of 1/ε∞ = 0.22 of exact exchange (with ε∞ from r²SCAN in our DFT code); the meta-GGA r²SCAN; or the GGA PBEsol. With less exact exchange a trapped carrier tends to spread further. The cell has 144 sites, on r²SCAN's lattice from our DFT code, with the Γ point alone, a cutoff of 400 eV and the PAW files Hf_sv, In_d, O and Y_sv. The starting structure and the spin came from an earlier search over sites, shapes and spins, in r²SCAN and HSE06 in our DFT code. HSE06 relaxed it at that spin, aiming at forces under 0.05 eV/Å. Each method was then made self-consistent at that one structure and spin, from HSE06's orbitals. The contact term includes VASP's perturbative term for the core's polarisation at O, which VASP finds with a GGA's potential in every method. It leaves out the frozen core's polarisation at Hf, In and Y. No quadrupole coupling is given for Hf, as the field gradient there depends too much on the PAW file or on spin–orbit coupling. The calculation is scalar-relativistic, with no spin–orbit coupling, and so has no g shift and no orbital term. It has no vibrations either. Nuclear spins, moments and abundances are from EasySpin's table, after Stone (IAEA INDC(NDS)-0658 and 0650).", "lab_check": "For nuclei other than transition-metal guests' own, the method passed its check against 73 measured couplings of 45 centres: HSE06's median error in a coupling's size was 7%, with 65 within 30%. DD-PBE0's was 7%, r²SCAN's 10% and PBEsol's 19%. HSE06's median error in 16 measured quadrupole couplings' sizes was 8%, and 58 of 71 centres had the point group of their source's model. Signs weren't checked, and many of the measured values were read from abstracts or from others' tables. Another 8 measured centres have no finished calculation.", "known_error": "In tests in HSE06 on a few centres, the largest coupling of the atom with the most spin changed by up to 7% in a cell twice as large (5 centres, in SiC, AlN, Si₃N₄ and HfO₂), by up to 3% with a higher cutoff and finer grids (9 centres), and by under 1% when relaxed further (10). In the first two of those tests, weaker couplings changed by up to 11% and 6%. All of those were at the Γ point. For five more centres in smaller cells of InGaZnO₄, In₂O₃ and ZnO, three of them at a mean-value point, the higher cutoff and finer grids changed none by over 4%. In narrower gaps the spin reaches further, and the errors are larger: for Se⁺ in Si, in PBEsol, 512 sites on a mesh changed the nearest Si's coupling by about 20%, and a weaker one by over a factor of two. Each PAW file was tested on a few small radicals or free ions, against all-electron X2C in PySCF in the same functional, with the coupling's operator by our own code. Each isotope below has VASP's error in a for the worst test with s-like spin, and for the worst with pure p or d spin, whose a comes from polarisation alone, where there was such a test. Those errors are percentages of the all-electron HSE06 value, and a positive one lies on the side away from zero. With p or d spin, much of r²SCAN's and PBEsol's difference from HSE06 in a is this error in the core's treatment, so b and the atoms' spins compare the functionals more fairly. The field gradients weren't tested in that way. Quadrupole couplings of B, Zn, Ga, Ge and In may be somewhat off. Searching 61 defects again, with three times the random moves, found a lower state at 7 of their 183 stable charges (4%).", "definitions": "Couplings are for H = S·A·I, with the state's whole spin S, and include the sign of the isotope's magnetic moment. The isotropic part a is the contact term. The axial part b is half of the dipolar principal value of largest size, so an axial tensor has a + 2b along its axis and a − b across it. At g = 2, 28.0 MHz splits a line by 1 mT. Vzz is the electric field gradient's principal value of largest size, and η is |Vxx − Vyy|/|Vzz|. In the methods other than HSE06, b and Vzz are from the principal values whose axes lie nearest to HSE06's. An atom's spin is the net spin, in electrons, of all the space that is nearer to it than to any other atom, so a vacancy's is shared among its neighbours. The parts by angular momentum are those within its PAW sphere, which misses much of a diffuse orbital and can take in some of a neighbour's. Places are in Å from the defect's middle. They and the axes are in the Cartesian frame of the primitive cell below. A small v is a vacancy.", "notes": ["In the search this charge was never the lowest, at any Fermi level in the gap, so it would be seen only out of equilibrium, as after light or irradiation."], "structure_in_HSE06": {"in_words": "One In lies on a 7-fold site of Hf, with 7 O at 2.08 to 2.50 Å. One Y lies on a 7-fold site of Hf, with 7 O at 2.17 to 2.34 Å. Those two atoms are 3.44 Å apart.", "atoms_as_element_x_y_z_spin": ["In 1.11 -1.31 0.16 0.00", "Y -1.11 1.31 -0.16 0.00", "O 2.86 -2.33 0.62 0.02", "O 2.26 0.34 -0.49 0.00", "O 0.38 -2.77 -1.21 0.00", "O -2.97 0.25 -0.50 0.00", "O -0.29 -0.20 1.41 0.09", "O -2.35 2.97 0.58 0.00", "O -0.03 -0.22 -1.49 0.00", "O -1.93 2.06 -2.15 0.00", "O 0.50 2.55 -1.22 0.00", "O -0.04 -2.85 1.47 0.00", "O 0.02 2.48 1.53 0.00", "O 2.01 -0.37 2.29 0.79"]}, "spin_on_all_atoms_by_element": {"HSE06": {"Hf": -0.03, "In": 0.0, "O": 1.03, "Y": 0.0}, "DD-PBE0": {"Hf": -0.03, "In": 0.0, "O": 1.03, "Y": 0.0}, "r²SCAN": {"Hf": -0.03, "In": 0.0, "O": 1.03, "Y": 0.0}, "PBEsol": {"Hf": -0.03, "In": 0.0, "O": 1.03, "Y": 0.0}}, "isotopes": {"¹¹⁵In": {"I": "9/2", "γ/2π_MHz/T": 9.386, "Q_barn": 0.77, "natural_abundance_percent": 95.71, "tests_on_radicals": {"with s-like spin": {"all_electron_a_in_HSE06_MHz": 3007, "VASP's_error_percent": {"HSE06": -3, "r²SCAN": 0, "PBEsol": 1}}, "with pure p spin": {"all_electron_a_in_HSE06_MHz": -489, "VASP's_error_percent": {"HSE06": -3, "r²SCAN": 2, "PBEsol": -2}}, "VASP's_error_in_b_in_HSE06_percent": 0}}, "⁸⁹Y": {"I": "1/2", "γ/2π_MHz/T": -2.095, "natural_abundance_percent": 100.0, "tests_on_radicals": {"with pure d spin": "none", "with s-like spin": {"all_electron_a_in_HSE06_MHz": -782, "VASP's_error_percent": {"HSE06": 3, "r²SCAN": 4, "PBEsol": 3}}, "VASP's_error_in_b_in_HSE06_percent": 8}}, "¹⁷O": {"I": "5/2", "γ/2π_MHz/T": -5.774, "Q_barn": -0.0256, "natural_abundance_percent": 0.038, "tests_on_radicals": {"with s-like spin": {"all_electron_a_in_HSE06_MHz": -275, "VASP's_error_percent": {"HSE06": 3, "r²SCAN": 15, "PBEsol": 6}}, "with pure p spin": {"all_electron_a_in_HSE06_MHz": -58.8, "VASP's_error_percent": {"HSE06": 5, "r²SCAN": 69, "PBEsol": 19}}, "VASP's_error_in_b_in_HSE06_percent": 2}}, "¹⁷⁷Hf": {"I": "7/2", "γ/2π_MHz/T": 1.728, "Q_barn": 3.37, "natural_abundance_percent": 18.6, "tests_on_radicals": {"with pure d spin": "none", "with s-like spin": {"all_electron_a_in_HSE06_MHz": 511, "VASP's_error_percent": {"HSE06": 10, "r²SCAN": 10, "PBEsol": 12}}, "VASP's_error_in_b_in_HSE06_percent": -7}}}, "about_the_shells": "No symmetry was imposed on the runs. The approximate point group has those of the crystal's operations that keep the nearby atoms within 0.07 Å (0.2 Å in a flexible network, if its bonds match), and the main spins and their couplings within 15%, in HSE06 or on a mesh if one was run. Spins and tensors are averaged over it, since the supercell and its k-point often have less symmetry than the defect. Where they split like nuclei by more than that, the group found is too low. A shell is the nuclei of one element that lie about as far from the defect's middle and whose principal values match within about 5% of the largest, by symmetry or by chance. Its values are their mean, and its place, neighbours and axis are those of one of them. Only the defect's own atoms, those with the most spin and the most strongly coupled are given, and none that lies nearly as close to the defect's image in the next cell. The values are for one frozen structure, whose spin can be gathered on fewer atoms than ESR finds. A real centre that hops or tunnels between like distortions shows their average, and one on another of the host's sites may differ.", "approximate_point_group": "C1", "shells": [{"nucleus": "¹¹⁵In", "count": 1, "role": "the defect's own", "place_Å": "1.11 -1.31 0.16", "from_the_nearest_atom_with_the_most_spin_Å": 2.5, "neighbours": "7 O at 2.08 to 2.50 Å", "spin_on_each_atom": {"HSE06": -0.002, "DD-PBE0": -0.002, "r²SCAN": -0.002, "PBEsol": 0.0}, "spin_in_its_sphere_in_HSE06": {"s": -0.005, "p": -0.004, "d": 0.004}, "isotropic_a_MHz": {"HSE06": -117, "DD-PBE0": -115, "r²SCAN": -113, "PBEsol": -72.5}, "axial_b_MHz": {"HSE06": 2.02, "DD-PBE0": 2.01, "r²SCAN": 1.73, "PBEsol": 1.45}, "principal_values_in_HSE06_MHz": [-121, -118, -113], "axis_of_b_in_HSE06": "0.84 0.03 0.55", "quadrupole_coupling_eQVzz/h_MHz": {"HSE06": 154, "DD-PBE0": 153, "r²SCAN": 147, "PBEsol": 143}, "η_in_HSE06": 0.41}, {"nucleus": "⁸⁹Y", "count": 1, "role": "the defect's own", "place_Å": "-1.11 1.31 -0.16", "from_the_nearest_atom_with_the_most_spin_Å": 4.3, "neighbours": "7 O at 2.17 to 2.34 Å", "spin_on_each_atom": {"HSE06": 0.002, "DD-PBE0": 0.002, "r²SCAN": 0.002, "PBEsol": 0.002}, "spin_in_its_sphere_in_HSE06": {"p": 0.002, "d": 0.001}, "isotropic_a_MHz": {"HSE06": -1.5, "DD-PBE0": -1.58, "r²SCAN": -1.97, "PBEsol": -1.49}, "axial_b_MHz": {"HSE06": -0.52, "DD-PBE0": -0.56, "r²SCAN": -0.71, "PBEsol": -0.83}, "principal_values_in_HSE06_MHz": [-2.55, -0.99, -0.96], "axis_of_b_in_HSE06": "0.12 -0.61 0.78"}, {"nucleus": "¹⁷O", "count": 1, "role": "the one with the most spin in HSE06", "place_Å": "2.01 -0.37 2.29", "neighbours": "2 Hf at 2.10 to 2.13 Å and 1 In at 2.50 Å", "spin_on_each_atom": {"HSE06": 0.793, "DD-PBE0": 0.779, "r²SCAN": 0.714, "PBEsol": 0.567}, "spin_in_its_sphere_in_HSE06": {"s": 0.011, "p": 0.646}, "isotropic_a_MHz": {"HSE06": -43.3, "DD-PBE0": -40.8, "r²SCAN": -86.3, "PBEsol": -21.9}, "core's_part_of_a_in_HSE06_MHz": 102, "axial_b_MHz": {"HSE06": -120, "DD-PBE0": -118, "r²SCAN": -109, "PBEsol": -84.6}, "principal_values_in_HSE06_MHz": [-283, 77.2, 76.1], "axis_of_b_in_HSE06": "0.68 0.63 0.37", "quadrupole_coupling_eQVzz/h_MHz": {"HSE06": -14.3, "DD-PBE0": -14.1, "r²SCAN": -12.7, "PBEsol": -9.51}, "η_in_HSE06": 0.28}, {"nucleus": "¹⁷O", "count": 1, "place_Å": "-0.29 -0.20 1.41", "from_the_nearest_atom_with_the_most_spin_Å": 2.47, "neighbours": "2 Hf at 2.14 to 2.18 Å, 1 In at 2.19 Å and 1 Y at 2.32 Å", "spin_on_each_atom": {"HSE06": 0.092, "DD-PBE0": 0.096, "r²SCAN": 0.106, "PBEsol": 0.109}, "spin_in_its_sphere_in_HSE06": {"s": 0.003, "p": 0.082}, "isotropic_a_MHz": {"HSE06": -15.7, "DD-PBE0": -14.9, "r²SCAN": -18.8, "PBEsol": -9.84}, "core's_part_of_a_in_HSE06_MHz": 13.4, "axial_b_MHz": {"HSE06": -16.0, "DD-PBE0": -16.4, "r²SCAN": -17.7, "PBEsol": -17.0}, "principal_values_in_HSE06_MHz": [-47.6, 0.46, 0.01], "axis_of_b_in_HSE06": "0.92 -0.31 0.26", "quadrupole_coupling_eQVzz/h_MHz": {"HSE06": -1.81, "DD-PBE0": -1.85, "r²SCAN": -1.91, "PBEsol": -1.84}, "η_in_HSE06": 0.92}, {"nucleus": "¹⁷O", "count": 1, "place_Å": "2.37 1.99 3.15", "from_the_nearest_atom_with_the_most_spin_Å": 2.54, "neighbours": "3 Hf at 2.06 to 2.13 Å", "spin_on_each_atom": {"HSE06": 0.068, "DD-PBE0": 0.072, "r²SCAN": 0.089, "PBEsol": 0.11}, "spin_in_its_sphere_in_HSE06": {"s": 0.002, "p": 0.061}, "isotropic_a_MHz": {"HSE06": -14.0, "DD-PBE0": -13.5, "r²SCAN": -17.6, "PBEsol": -10.2}, "core's_part_of_a_in_HSE06_MHz": 9.92, "axial_b_MHz": {"HSE06": -12.0, "DD-PBE0": -12.5, "r²SCAN": -14.9, "PBEsol": -17.3}, "principal_values_in_HSE06_MHz": [-37.9, -2.14, -2.03], "axis_of_b_in_HSE06": "-0.13 0.89 0.43", "quadrupole_coupling_eQVzz/h_MHz": {"HSE06": -1.08, "DD-PBE0": -1.11, "r²SCAN": -1.28, "PBEsol": -1.52}, "η_in_HSE06": 0.72}, {"nucleus": "¹⁷⁷Hf", "count": 1, "place_Å": "0.57 1.02 2.94", "from_the_nearest_atom_with_the_most_spin_Å": 2.1, "neighbours": "7 O at 2.06 to 2.16 Å", "spin_on_each_atom": {"HSE06": -0.017, "DD-PBE0": -0.017, "r²SCAN": -0.017, "PBEsol": -0.014}, "spin_in_its_sphere_in_HSE06": {"s": -0.001, "p": -0.001, "d": -0.017}, "isotropic_a_MHz": {"HSE06": -21.5, "DD-PBE0": -21.1, "r²SCAN": -21.5, "PBEsol": -17.1}, "axial_b_MHz": {"HSE06": -0.68, "DD-PBE0": -0.66, "r²SCAN": -0.66, "PBEsol": -0.43}, "principal_values_in_HSE06_MHz": [-22.9, -21.3, -20.3], "axis_of_b_in_HSE06": "-0.54 0.76 0.35"}, {"nucleus": "¹⁷⁷Hf", "count": 1, "place_Å": "3.65 -1.72 2.45", "from_the_nearest_atom_with_the_most_spin_Å": 2.13, "neighbours": "7 O at 2.03 to 2.24 Å", "spin_on_each_atom": {"HSE06": -0.01, "DD-PBE0": -0.01, "r²SCAN": -0.011, "PBEsol": -0.009}, "spin_in_its_sphere_in_HSE06": {"p": -0.001, "d": -0.01}, "isotropic_a_MHz": {"HSE06": -16.8, "DD-PBE0": -16.3, "r²SCAN": -17.1, "PBEsol": -13.4}, "axial_b_MHz": {"HSE06": 0.25, "DD-PBE0": 0.24, "r²SCAN": 0.24, "PBEsol": -0.03}, "principal_values_in_HSE06_MHz": [-17.2, -16.8, -16.3]}, {"nucleus": "¹⁷O", "count": 1, "place_Å": "4.19 -0.19 3.85", "from_the_nearest_atom_with_the_most_spin_Å": 2.69, "neighbours": "4 Hf at 2.14 to 2.26 Å", "spin_on_each_atom": {"HSE06": 0.024, "DD-PBE0": 0.025, "r²SCAN": 0.03, "PBEsol": 0.033}, "spin_in_its_sphere_in_HSE06": {"s": 0.001, "p": 0.022}, "isotropic_a_MHz": {"HSE06": -4.54, "DD-PBE0": -4.23, "r²SCAN": -5.43, "PBEsol": -1.86}, "core's_part_of_a_in_HSE06_MHz": 3.69, "axial_b_MHz": {"HSE06": -4.76, "DD-PBE0": -4.91, "r²SCAN": -5.73, "PBEsol": -5.64}, "principal_values_in_HSE06_MHz": [-14.1, 0.26, 0.18], "axis_of_b_in_HSE06": "0.85 0.04 0.53", "quadrupole_coupling_eQVzz/h_MHz": {"HSE06": 0.69, "DD-PBE0": 0.69, "r²SCAN": 0.71, "PBEsol": 0.71}, "η_in_HSE06": 0.87}], "agreement_between_methods": {"about": "Each is against HSE06. The overlap is 1 − Σ|s − s′|/Σ(|s| + |s′|) over all atoms, and is 1 where their spins are the same. The counts and the mean are over the shells above that have a principal value of 5 MHz or more in HSE06, and the mean is of the changes' sizes, in the principal value whose axis lies nearest to that of HSE06's largest. DD-PBE0 has nearly HSE06's share of exact exchange in this host, so their agreement is little test.", "DD-PBE0": {"overlap_of_the_atoms'_spins": 0.99, "shells_with_the_same_sign_of_a": "7 of 7", "same_strongest_shell": true, "mean_change_in_the_largest_principal_value_percent": 2}, "r²SCAN": {"overlap_of_the_atoms'_spins": 0.92, "shells_with_the_same_sign_of_a": "7 of 7", "same_strongest_shell": true, "mean_change_in_the_largest_principal_value_percent": 11}, "PBEsol": {"overlap_of_the_atoms'_spins": 0.78, "shells_with_the_same_sign_of_a": "7 of 7", "same_strongest_shell": true, "mean_change_in_the_largest_principal_value_percent": 20}}, "host_crystal": {"space_group": "P2_1/c", "primitive_cell_Å": ["5.1136 0.0000 -0.0068", "0.0000 5.1816 0.0000", "-0.8647 0.0000 5.2237"], "supercell_matrix": [[-1, 2, -1], [1, 2, 1], [2, -1, -1]], "nearest_image_Å": 12.4}, "run_times": ["a rough start in PBEsol or PBEsol+U, an HSE06 relaxation, and the couplings in HSE06 and then in the three other methods, in VASP (144 atoms): 9,431 s on 16 vCPUs (AMD EPYC)."]}